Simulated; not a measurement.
{"formula": "Ba2CaCu2", "space_group": "P4/mbm", "property": "optical response and colour of a metal", "method": {"name": "r²SCAN", "program": "dft", "known_error": "In our tests on 21 metals, its reflectance near 633 nm missed the measured one by 4 percentage points in the median, but by 19 to 28 in copper, TiN and AuAl₂, and in an earlier test by 38 in VN."}, "notes": ["The spectrum is that of independent particles, without local fields or spin–orbit coupling. The free electrons' damping isn't calculated, but taken as 0.1 eV. The transitions between bands are smeared by 0.1 eV, and their lifetimes, which would smooth peaks and dips, are left out.", "A reflectance is a flat surface's at normal incidence, and the colour is that of its mirror reflection in daylight. They and ε are means over polarisations. The film is free-standing and has that mean ε, and the sunlight is AM1.5G. The sphere is far smaller than the wavelength, and a value for a range is a mean over photon energy. The dip is the lowest clear local minimum from 390 to 750 nm, and its place is only rough.", "r²SCAN puts the filled d bands of Cu too high, so any transitions from them begin too low, in a true metal by some tenths of an eV.", "The lowest plasmon is taken as the first energy at which ε₁ rises through zero with an ε₂ under 2, or under 5 if that zero is sharp. The strongest peak of energy loss can lie far higher."], "values": {"unscreened_plasma_energy_of_free_electrons_eV": 2.39, "polarisation_of_plasmon_and_onset": "none, as they are those of the mean ε", "lowest_plasmon_eV": 6.84, "interband_onset_eV": null, "reflectance_percent": {"450 nm": 47, "550 nm": 52, "633 nm": 59, "650 nm": 62}, "permittivity_at_633_nm": {"ε1": -6.2, "ε2": 8.5}, "dip_in_reflectance": {"wavelength_nm": 410, "reflectance_percent": 43}, "interband_ε2": {"0.5 eV": 70, "0.75 eV": 47, "1 eV": 36, "1.25 eV": 22, "1.5 eV": 17, "2 eV": 8.3, "3 eV": 5.6, "5 eV": 2.5}, "plasmonic_quality_−ε1/ε2_at_633_nm": 0.73, "colour_CIELAB": {"L*": 77, "a*": 2, "b*": 5, "C*": 6}, "sunlight_absorbed_by_an_opaque_piece_percent": 39, "daylight_through_a_10_nm_film_percent": 46, "width_of_hyperbolic_range_eV": 0.0, "absorption_of_a_small_sphere_in_water_um2_per_um3": {"400 to 700 nm": 35, "700 to 1350 nm": 6.6}, "mean_interband_ε2_from_800_to_2500_nm": 36}, "structure": {"cell": {"a": 8.458, "c": 4.709}, "sites": [["Ba", "4g", 0.173, 0.673, 0], ["Ca", "2b", 0, 0, 0.5], ["Cu", "4h", 0.3951, 0.8951, 0.5]], "relaxed_in": "r²SCAN", "starting_structure": "a calculated one from the Alexandria database"}, "ground_state": {"method": "r²SCAN", "program": "dft", "energy_above_hull_meV_per_atom": 106, "magnetic_order": "none"}, "notes_on_the_results": {"notes": ["The mean ε₁ first rises through zero at 0.36 eV, but with an ε₂ of 88 that is too damped to count as a plasmon. The lowest zero that is sharp, or has little loss, is the plasmon at 6.84 eV. By axis, the lowest plasmons are: none under 8 eV (a zero at 0.32 eV is too damped) across c and 6.80 eV (a zero at 0.40 eV is too damped) along c.", "The mean ε₂ of the transitions between bands is already over 1 at 0.3 eV, the lowest energy that is looked at, so no onset is given. A clear window, in which it stays under 1 just above the plasmon, is looked for only where the plasmon lies under 5 eV.", "At 633 nm, depending on the polarisation, it reflects 62% across c and 53% along c, a contrast of 8 points by the unrounded values.", "Between 0.5 and 5 eV, a small sphere of it in water absorbs with its most prominent peak at 3.96 eV, where its cross-section for each volume is 123 μm² per μm³ and ε is −2.6 + 2.7i for the polarisation that absorbs most. The sphere's plasmon needs ε₁ near −3.5 and a small ε₂.", "From 2.81 eV to 3.33 eV, ε₁ is negative for one polarisation and positive for another, and that is the widest of several such stretches. But to count as hyperbolic it has to be larger in size than ε₂ in both, and no such range is 0.05 eV wide. Within that stretch it comes nearest at 3.04 eV, where ε is −3.2 + 5.4i across c and 2.2 + 6.5i along c."]}, "run_times": {"this_property": ["r²SCAN single point with independent-particle optics (10 atoms, 225 k-points, 189 bands, k·p interpolation between the k-points): 2.3 min on 4 vCPUs (AMD EPYC)."]}}